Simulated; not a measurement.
{"formula": "MgCu7", "space_group": "Fm-3m", "property": "relaxed structure and formation energy", "method": {"name": "r²SCAN", "program": "dft", "known_error": "On alloys and other crystals with few anions or none in our tests, it missed measured formation enthalpies by 0.05 eV per atom and volumes by 1.5% on average. Its competing phases and elements may have used any of our builds. Put on one zero, their energies agreed within 0.13 meV per atom in nine of ten, but about one magnetic run in fifty ended in another state."}, "notes": ["A learned potential took the relaxation's first steps, and DFT finished it. No distortion of lower symmetry was looked for, except any that an order of spins or orbitals brings, so the crystal may be unstable against one.", "The hull is built from a list of measured and predicted phases of these elements, in the same method. Most of those were relaxed by a learned potential and then loosely by DFT, which in a few left the potential's cell as it was.", "In our tests the cohesive energies of 22 transition metals missed by 0.4 eV per atom on average, and a compound carries its elements' errors in proportion.", "The states at the Fermi level are averaged over about 0.1 eV.", "A label such as Cu1 counts that element's sites, in the structure's order.", "The formation energy is relative to hcp Mg and fcc Cu.", "Our list of phases has no other structure of this formula, so none was compared."], "structure": {"cell": {"a": 7.293}, "sites": [["Mg", "4a", 0, 0, 0], ["Cu", "4b", 0.5, 0.5, 0.5], ["Cu", "24d", 0, 0.25, 0.25]], "relaxed_in": "r²SCAN", "before_relaxation": {"source": "a calculated one from the Alexandria database", "space_group": "Fm-3m", "cell": {"a": 7.392}, "sites": [["Mg", "4a", 0, 0, 0], ["Cu", "4b", 0.5, 0.5, 0.5], ["Cu", "24d", 0, 0.25, 0.25]]}}, "values": {"formation_energy_eV_per_atom": 0.009, "energy_above_hull_meV_per_atom": 57, "cohesive_energy_eV_per_atom": 3.61, "band_gap_eV": 0.0, "states_at_fermi_level_per_eV_per_atom": 0.31, "unenhanced_sommerfeld_coefficient_mJ_per_K2_per_mol_of_atoms": 0.72, "density_g_per_cm3": 8.03, "volume_Å3_per_atom": 12.12, "magnetic_order": "none", "dimensions_of_bonding": 3, "is_polar": false, "nearest_neighbours_Å": {"Cu–Cu": 2.58, "Mg–Cu": 2.58}, "neighbours": {"Mg": "12 Cu at 2.58 Å [cuboctahedron]", "Cu1": "12 Cu at 2.58 Å [cuboctahedron]", "Cu2": "2 Mg at 2.58 Å and 10 Cu at 2.58 Å [cuboctahedron]"}, "lowest_mixture_of_other_formulas": [{"formula": "Cu", "share_of_atoms": 0.625}, {"formula": "MgCu2", "space_group": "Fd-3m", "share_of_atoms": 0.375, "formation_energy_eV_per_atom": -0.126, "structure_is_from": "the Materials Project"}], "energy_above_that_mixture_meV_per_atom": 57}, "notes_on_the_results": {"notes": ["The relaxed crystal is itself among the listed phases, one from Alexandria.", "No lower state came from starting with parallel spins."]}, "run_times": {"relaxation_and_ground_state": ["The learned potential PET-MAD, first guess at the structure, which DFT may not use (8 atoms): 11 s on 4 vCPUs (AMD EPYC).", "r²SCAN single point, 5 runs (8 atoms): from 5 s (7×7×7 k-mesh, light settings) to 9 s (1,024 k-points) on 4 vCPUs (AMD EPYC), summing to 36 s.", "r²SCAN relaxation (8 atoms, 7×7×7 k-mesh, 5 steps): 10 s on 4 vCPUs (AMD EPYC).", "r²SCAN single point with band energies (8 atoms, 8×8×8 k-mesh, bands at 96 k-points): 10 s on 4 vCPUs (AMD EPYC).", "Together these used 4.5 vCPU-minutes."]}}